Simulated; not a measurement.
{"formula": "Ba2CaTe3", "space_group": "P-3m1", "property": "point defect", "of": {"defect": "K on Ba's site"}, "method": {"name": "HSE06 supercell at one k-point, with the atoms held where r²SCAN+rVV10 left them after a search in PBEsol, and corrected for its size", "program": "VASP 6.6.1, with our DFT code for the band gap and the permittivities, and pydefect 0.10.1 for the correction", "known_error": "Only two deep acceptors' levels were checked, which were 0.06 and 0.13 eV deeper than measured; it binds localised holes less deeply than our study in r²SCAN, by up to 2 eV in the widest gaps."}, "notes": ["Charges from +1 to −1 were calculated, in a supercell of 48 atoms whose images lie 9.6 Å apart. There, at one mean-value k-point, away from Γ, VASP relaxed eight defect structures with PBEsol, and then, with r²SCAN+rVV10, the best at each charge that the defect held. A relaxation stops, often at its first step in the second functional, once it is predicted to gain under 4 meV more in the first or 8 meV in the second, and that gain is counted. One that runs out of steps may have up to 50 meV left. The size correction (after Kumagai and Oba) uses a static permittivity of 11.4 to 11.5 by axis.", "The remaining notes are on the crystal's structure and ground state.", "The gap in r²SCAN+rVV10 is typically 20 to 30% too narrow, by our tests.", "With spin–orbit coupling a gap in r²SCAN+rVV10 is usually too narrow, so it needn't be nearer the real one than the gap without."], "caution": "Some of these results are doubtful; see the notes after them.", "values": {"stable_charges": null, "transition_levels": null}, "structure": {"cell": {"a": 4.797, "c": 11.804}, "sites": [["Ba", "2d", "1/3", "2/3", 0.3227], ["Ca", "1a", 0, 0, 0], ["Te", "1b", 0, 0, 0.5], ["Te", "2d", "1/3", "2/3", 0.8551]], "relaxed_in": "r²SCAN+rVV10", "starting_structure": "a calculated one from the Open Quantum Materials Database"}, "ground_state": {"method": "r²SCAN+rVV10", "program": "our DFT code", "energy_above_hull_meV_per_atom": 24, "magnetic_order": "none"}, "notes_on_the_results": {"notes": ["VASP then ran HSE06 on four of the defect's structures and on the perfect cell, with the atoms held. Those are the states that were stable in r²SCAN or might become so, and the hybrid hasn't tested any other charge. The valence-band top is the perfect cell's highest level, moved by r²SCAN's step from its k-point to the true top, and the gap of 2.2 eV is HSE06's by our DFT code. These values leave out spin–orbit coupling, which narrows the ground state's gap by 0.24 eV.", "Its levels in HSE06 aren't settled, since not every run finished soundly.", "Counting from the valence-band top, the study from r²SCAN+rVV10's energies, in the same gap, has (0/−1) at 0.21 eV. That study's energy at a charge of 0 isn't plain r²SCAN's, whose self-interaction tends to spread a carrier. The trapped hole's energy is taken from its orbital, as calculated in the same structure without that carrier.", "These further numbers aren't settled. By HSE06's own states, at 0 and −1, (0/−1) lies 0.01 eV inside the valence band, and the charge is −1 throughout the gap."]}, "run_times": {"this_property": ["Our DFT code, r²SCAN single point, 2 runs (6 atoms): 6 s (50 k-points) and 13 s (243 k-points) on 4 vCPUs (AMD EPYC).", "Our DFT code, r²SCAN single point with band energies, 2 runs (6 atoms, 50 k-points): 10 s (bands at 20 k-points) and 15 s (bands at 52 k-points) on 4 vCPUs (AMD EPYC).", "Our DFT code, HSE06 single point with band energies (6 atoms, 50 k-points, bands at 1 k-point): 29 s on 16 vCPUs (AMD EPYC).", "Our DFT code, r²SCAN single point with band energies (6 atoms, 72 k-points, bands at 4 k-points): 6 s on 4 vCPUs (AMD EPYC).", "Our DFT code, r²SCAN DFPT Γ-point phonons, permittivity and Born charges with their ground state (6 atoms, 72 k-points, further k-points of its own for the field's response): 21 s on 16 vCPUs (AMD EPYC).", "pydefect, finite-size charge corrections, 12 runs: 2 to 4 s each on 4 vCPUs (AMD EPYC), summing to 33 s.", "Its runs, timed or not, include those on the perfect crystal, and the semilocal search for the defect's structures."]}}